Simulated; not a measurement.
{"formula": "Sr3PdGa10O20", "space_group": "C2/m", "property": "vacancy", "of": {"defect": "Ga vacancy", "charge": 0}, "method": {"name": "r²SCAN supercell, relaxed in a fixed cell", "program": "dft", "known_error": "In 25 pure metals the vacancy's energy was 0.3 eV from the measured one on average and up to 1.1 eV off, and five vacancies other than O's in compounds with a gap were 0.2 to 1.1 eV too low; no alloy or metallic compound was checked, and of magnetic compounds only two oxides, whose O vacancies were 0.3 and 0.9 eV too high."}, "notes": ["Only the neutral defect was calculated, though in a crystal with a gap a charged one may cost less.", "An element's sites are numbered in the order in which the structure lists them.", "The remaining notes are on the crystal's structure and ground state.", "In our tests on compounds of Rh, Ir, Pd, Pt or Au with oxygen or a halogen, the gap in r²SCAN was typically 30 to 50% narrower than HSE06's, which may itself be too wide."], "caution": "Some of these results are doubtful; see the notes after them.", "structure": {"cell": {"a": 15.509, "b": 11.621, "c": 5.153, "beta": 108.75}, "sites": [["Sr", "2a", 0, 0, 0], ["Sr", "4i", 0.2749, 0, 0.291], ["Pd", "2b", 0, 0.5, 0], ["Ga", "4h", 0, 0.3672, 0.5], ["Ga", "8j", 0.1385, 0.2838, 0.168], ["Ga", "8j", 0.1424, 0.1361, 0.6549], ["O", "4i", 0.0943, 0, 0.4948], ["O", "4i", 0.4326, 0, 0.6019], ["O", "8j", 0.0752, 0.382, 0.8876], ["O", "8j", 0.0802, 0.2528, 0.4248], ["O", "8j", 0.1408, 0.1407, 0.011], ["O", "8j", 0.2407, 0.3632, 0.3493]], "relaxed_in": "r²SCAN", "starting_structure": "a guess, made by putting other elements into another crystal's structure, and relaxing or resizing it with learned potentials"}, "values": {"formation_energy_with_its_atom_put_in_its_element_eV": null, "element_as": null, "change_of_net_moment_muB": null}, "ground_state": {"method": "r²SCAN", "program": "dft", "energy_above_hull_meV_per_atom": 0, "magnetic_order": "none"}, "notes_on_the_results": {"notes": ["Those differ slightly, which adds to the error of any difference between the runs, and can by itself fail a check.", "Its energy isn't settled. Of the 63 atoms over 5.0 Å away, it moves 1 by more than the 0.5 Å that is allowed. The largest such move is Sr's 0.59 Å, so the supercell may be too small for it, or the crystal unstable. In a supercell of 102 atoms that repeats every 11.6 Å, the calculation gave 8.53 eV for the vacancy on Ga2, against α-Ga (space group Cmce). The cell's net moment changed by 1.00 μB. A lone vacancy's energy in this crystal may be very different, so nothing here counts as a value. A learned potential (PET-OMat) gave DFT its first guess. 16 further starting structures for DFT, on two of the sites, had a new bond between two of the vacancy's anions, or one anion moved into the empty site. One of the first kind gave the lowest form. Such a starting structure might lower another site too."]}, "run_times": {"this_property": ["The learned potential PET-OMat, relaxations of a supercell with a vacancy (101 atoms, 3 defect positions): 6.2 min on 16 vCPUs (AMD EPYC).", "r²SCAN relaxation in a fixed cell, 51 runs (4 k-points): from 34 s (101 atoms, 7 steps) to 3.8 min (101 atoms, spin-polarised, 18 steps) on 16 vCPUs, summing to 86 min.", "r²SCAN single point, 57 runs: from 11 s (34 atoms, 48 k-points) to 2.2 min (101 atoms, 4 k-points, spin-polarised) on 16 vCPUs (AMD EPYC), summing to 49 min.", "r²SCAN single point (34 atoms, 12 k-points): 11 s on 4 vCPUs (AMD EPYC).", "r²SCAN single point, 2 runs (101 atoms, 4 k-points, spin-polarised): 2.9 to 3.3 min each on 16 vCPUs (AMD EPYC).", "r²SCAN relaxation in a fixed cell (101 atoms, 4 k-points, spin-polarised, 11 steps): 20 min on 16 vCPUs (AMD EPYC).", "Together these used 44 vCPU-hours.", "Its runs, timed or not, include those on the perfect crystal, but not any shared ones behind its element's energy."]}}